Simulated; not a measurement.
{"formula": "Cu2CdSnSe2S2", "space_group": "C2", "property": "point defect", "of": {"defect": "interstitial H"}, "method": {"name": "HSE06 supercell at one k-point, with the atoms held where r²SCAN left them after a search in PBEsol, and corrected for its size", "program": "VASP 6.6.1, with our DFT code for the band gap and the permittivities, and pydefect 0.10.1 for the correction", "known_error": "Hydrogen's levels were 0.09 eV from measured ones on average in eight semiconductors."}, "notes": ["VASP then ran HSE06 on three of the defect's structures and on the perfect cell, with the atoms held. Those are the states that were stable in r²SCAN or might become so, and the hybrid hasn't tested any other charge. The valence-band top is the perfect cell's highest level, moved by r²SCAN's step from its k-point to the true top, and the gap of 0.9 eV is HSE06's by our DFT code. These values leave out spin–orbit coupling, which hardly changes the ground state's gap.", "A shallow level's depth isn't the hybrid's own, since the model takes its mass and permittivity from the study in r²SCAN.", "The remaining notes are on the crystal's structure and ground state.", "r²SCAN puts Cu's and Ag's filled d levels too high, so such a compound's gap is typically 0.6 to 1.1 eV too narrow, and can close."], "caution": "Some of these results are doubtful; see the notes after them.", "structure": {"cell": {"a": 12.514, "b": 5.706, "c": 5.722, "beta": 116.73}, "sites": [["Cu", "4c", 0.2497, 0, 0.7203], ["Cd", "2a", 0, 0.992, 0], ["Sn", "2b", 0, 0.5105, 0.5], ["Se", "4c", 0.143, 0.2598, 0.8858], ["S", "4c", 0.1374, 0.7453, 0.3945]], "relaxed_in": "r²SCAN", "starting_structure": "a calculated one from the Open Quantum Materials Database"}, "values": {"host_band_gap_eV": 0.86, "stable_charges": [1, 0], "transition_levels": [{"charges": "+1/0", "above_valence_band_eV": 0.86, "below_conduction_band_eV": 0.0, "kind": "shallow donor"}]}, "ground_state": {"method": "r²SCAN", "program": "our DFT code", "energy_above_hull_meV_per_atom": 16, "magnetic_order": "none"}, "notes_on_the_results": {"notes": ["Charges from +1 to −1 were calculated, in a supercell of 48 atoms whose images lie 10.6 Å apart. There, at one mean-value k-point, away from Γ, VASP relaxed twelve defect structures with PBEsol, and then, with r²SCAN, the best at each charge that the defect held. A relaxation stops, often at its first step in the second functional, once it is predicted to gain under 4 meV more in the first or 8 meV in the second, and that gain is counted. One that runs out of steps may have up to 50 meV left. The size correction (after Kumagai and Oba) uses a static permittivity of 12.2 to 12.8 by axis, from our DFT code's perturbation theory with r²SCAN. That functional gives this crystal a direct gap of only 0.12 eV, so the permittivity is a rough one, from a coarse k-mesh that avoids the points of high symmetry.", "As the Fermi level rises through the gap, the defect's charge goes from +1 to 0. (+1/0) is shallow: no deeper state of its electron was found, and a hydrogen-like model with a calculated band mass of 0.091 free-electron masses binds it by under 0.01 eV. No negative state was found to be stable in the gap (though the crossing (+1/−1) lies only 0.16 eV inside the conduction band).", "Counting from the valence-band top, the study from r²SCAN's energies, in the same gap, has (+1/0) shallow, under 0.01 eV from the conduction-band bottom by a hydrogen-like model.", "At a charge of +1, it has 1 S at 1.35 Å, and one Cu atom has moved 0.7 Å away from it.", "Only its likeliest places were calculated, so a lower one may have been missed. With so narrow a gap in r²SCAN the bands are far from parabolic, so the band mass is rough, and so is a shallow level's depth. Only the nearest neighbours are listed, so longer bonds may be left out."]}, "run_times": {"this_property": ["Our DFT code, r²SCAN single point (8 atoms, 48 k-points): 10 s on 4 vCPUs (AMD EPYC).", "Our DFT code, HSE06 single point with band energies, 2 runs (8 atoms, 75 k-points): 2.0 min (bands at 1 k-point) and 2.0 min (bands at 5 k-points) on 16 vCPUs (AMD EPYC).", "Our DFT code, HSE06 single point (8 atoms, 75 k-points): 82 s on 16 vCPUs (AMD EPYC).", "Our DFT code, r²SCAN single point with band energies (8 atoms, 5×5×5 k-mesh, bands at 4 k-points): 16 s on 4 vCPUs (AMD EPYC).", "Our DFT code, r²SCAN DFPT permittivity and Born charges with their ground state (8 atoms, 48 k-points): 2.9 min on 16 vCPUs (AMD EPYC).", "Our DFT code, r²SCAN DFPT Γ-point phonons with their ground state (8 atoms, 48 k-points): 16 min on 16 vCPUs (AMD EPYC).", "pydefect, finite-size charge corrections, 14 runs: 2 to 3 s each on 4 vCPUs (AMD EPYC), summing to 34 s.", "Its runs, timed or not, include those on the perfect crystal, and the semilocal search for the defect's structures."]}}